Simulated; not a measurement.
{"formula": "Sr2LaAg6", "space_group": "P6/mmm", "property": "relaxed structure and formation energy", "method": {"name": "r²SCAN", "program": "dft", "known_error": "On alloys and other crystals with few anions or none in our tests, it missed measured formation enthalpies by 0.05 eV per atom and volumes by 1.5% on average. Its competing phases and elements may have used any of our builds. Put on one zero, their energies agreed within 0.13 meV per atom in nine of ten, but about one magnetic run in fifty ended in another state."}, "notes": ["A learned potential took the relaxation's first steps, and DFT finished it. No distortion of lower symmetry was looked for, except any that an order of spins or orbitals brings, so the crystal may be unstable against one.", "The hull is built from a list of measured and predicted phases of these elements, in the same method. Most of those were relaxed by a learned potential and then loosely by DFT, which in a few left the potential's cell as it was.", "In our tests the cohesive energies of 22 transition metals missed by 0.4 eV per atom on average, and a compound carries its elements' errors in proportion.", "The states at the Fermi level are averaged over about 0.1 eV.", "The formation energy is relative to fcc Sr (ferromagnetic in r²SCAN, unlike the real metal; the moments lower that metal by about 8 meV per Sr atom), double hcp La and fcc Ag.", "Our list of phases has no other structure of this formula, so none was compared."], "structure": {"cell": {"a": 8.27, "c": 3.944}, "sites": [["Sr", "2c", "1/3", "2/3", 0], ["La", "1a", 0, 0, 0], ["Ag", "6k", 0.332, 0, 0.5]], "relaxed_in": "r²SCAN", "before_relaxation": {"source": "a calculated one from the Alexandria database", "space_group": "P6/mmm", "cell": {"a": 8.413, "c": 3.876}, "sites": [["Sr", "2c", "1/3", "2/3", 0], ["La", "1a", 0, 0, 0], ["Ag", "6k", 0.3315, 0, 0.5]]}}, "values": {"formation_energy_eV_per_atom": -0.269, "energy_above_hull_meV_per_atom": 22, "cohesive_energy_eV_per_atom": 3.02, "band_gap_eV": 0.0, "states_at_fermi_level_per_eV_per_atom": 0.49, "unenhanced_sommerfeld_coefficient_mJ_per_K2_per_mol_of_atoms": 1.15, "density_g_per_cm3": 6.83, "volume_Å3_per_atom": 25.96, "magnetic_order": "none", "dimensions_of_bonding": 3, "is_polar": false, "nearest_neighbours_Å": {"Ag–Ag": 2.75, "La–Ag": 3.38, "Sr–Ag": 3.39}, "neighbours": {"Sr": "12 Ag at 3.39 Å and 2 Sr at 3.94 Å", "La": "12 Ag at 3.38 Å and 2 La at 3.94 Å", "Ag": "3 Ag (2 at 2.75 and 1 at 2.78 Å), 2 La at 3.38 Å and 4 Sr at 3.39 Å"}, "lowest_mixture_of_other_formulas": [{"formula": "SrAg2", "space_group": "Imma", "share_of_atoms": 0.667, "formation_energy_eV_per_atom": -0.287, "structure_is_from": "the Materials Project"}, {"formula": "LaAg2", "space_group": "Imma", "share_of_atoms": 0.333, "formation_energy_eV_per_atom": -0.3, "structure_is_from": "the Materials Project"}], "energy_above_that_mixture_meV_per_atom": 22}, "notes_on_the_results": {"notes": ["The relaxed crystal is itself among the listed phases, one from Alexandria.", "No lower state came from starting with parallel or opposed spins."]}, "run_times": {"relaxation_and_ground_state": ["The learned potential PET-MAD, first guess at the structure, which DFT may not use (9 atoms): 12 s on 4 vCPUs (AMD EPYC).", "r²SCAN single point, 9 runs (9 atoms): from 9 s (225 k-points, light settings) to 19 s (225 k-points, spin-polarised, light settings) on 4 vCPUs (AMD EPYC), summing to 2.0 min.", "r²SCAN single point, 3 runs (18 atoms, spin-polarised, light settings): from 12 s (5×5×5 k-mesh) to 26 s (162 k-points) on 16 vCPUs (AMD EPYC), summing to 59 s.", "r²SCAN relaxation (9 atoms, 250 k-points, 6 steps): 11 s on 16 vCPUs (AMD EPYC).", "r²SCAN single point with band energies (9 atoms, 250 k-points, bands at 108 k-points): 13 s on 16 vCPUs (AMD EPYC).", "Together these used 31 vCPU-minutes."]}}